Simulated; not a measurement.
{"formula": "FrCu2BrCl2", "space_group": "P2_1/m", "property": "refractive index and optical absorption", "method": {"name": "r²SCAN+rVV10 by independent particles, moved to HSE06's gap, without excitons, local fields, phonons or spin–orbit coupling", "program": "dft", "known_error": "In our tests on 54 crystals with direct gaps over 1.2 eV, it missed the refractive index measured below the gap by 3% on average, while Abbe numbers were about a quarter too high, and absorption near the edge was often only half the measured."}, "notes": ["The onsets share the error of HSE06's gap. In our tests on 80 compounds of Cu or Ag, HSE06 missed the measured gap by 0.35 eV on average, and was usually too narrow.", "The remaining notes are on the crystal's structure and ground state.", "Nearly all the compounds of Fr from which the hull is built are copies of like elements' compounds, so a missing competing phase is likelier than usual.", "r²SCAN binds monovalent Cu in halides too weakly against divalent Cu and the metal, by 0.3 to 0.5 eV for each Cu atom in our tests against measurement. So it makes the real CuCl, CuBr and CuI unstable, and halides with less Cu too stable.", "r²SCAN+rVV10 puts Cu's and Ag's filled d levels too high, so such a compound's gap is typically 1 to 2 eV too narrow, and can close."], "structure": {"cell": {"a": 7.575, "b": 5.806, "c": 7.485, "beta": 107.1}, "sites": [["Fr", "2e", 0.1619, 0.25, 0.3243], ["Cu", "4f", 0.3723, 0.4741, 0.845], ["Br", "2e", 0.658, 0.25, 0.8901], ["Cl", "2e", 0.1122, 0.25, 0.8082], ["Cl", "2e", 0.6581, 0.25, 0.3842]], "relaxed_in": "r²SCAN+rVV10", "starting_structure": "a guess, made by putting other elements into another crystal's structure, with its cell estimated from like compounds, by learned potentials and a fit to DFT's volumes"}, "values": {"refractive_index_at_long_wavelengths": 1.88, "electronic_permittivity": 3.52, "refractive_index_at_589_nm": 1.92, "refractive_index_at_589_nm_by_polarisation": {"nearly perpendicular to the ab plane": 1.88, "at 4° from a": 1.93, "along b": 1.94}, "birefringence_at_long_wavelengths": 0.049, "birefringence_at_589_nm": 0.053, "abbe_number": 29, "onset_of_direct_absorption_at_1_per_μm_eV": 3.59, "onset_above_band_gap_eV": 0.32, "onset_of_direct_absorption_at_10_per_μm_eV": 5.34, "direct_absorption_at_589_nm_per_μm": 0, "efficiency_of_an_ideal_solar_cell_0.5_μm_thick_by_direct_absorption_percent": 1.3}, "ground_state": {"method": "r²SCAN+rVV10", "program": "dft", "energy_above_hull_meV_per_atom": 5, "magnetic_order": "none"}, "notes_on_the_results": {"notes": ["Every transition is moved up by 1.26 eV, which makes the least direct gap 3.27 eV, as in HSE06. That is also its band gap.", "The transition across r²SCAN+rVV10's least direct gap, at Γ, is weak: its Kane energy 2|p|²/m is 0.29 eV, as a mean over polarisations. No transition at that point up to 3.0 eV higher has a mean Kane energy of 1 eV.", "Direct absorption that is under 1 per μm, but can still matter in a thick piece, begins at the least direct gap of 3.27 eV.", "Some polarisation reaches 1 per μm at 3.34 eV, and at 3.77 eV all of them do, a spread of 0.43 eV. The first polarisation lies at 38° from a and the last perpendicular to the ab plane, 54° apart."]}, "run_times": {"this_property": ["HSE06 single point with band energies (12 atoms, 36 k-points, bands at 7 k-points): 16 s on 32 vCPUs (Intel Xeon).", "r²SCAN+rVV10 single point with independent-particle optics, 2 runs (12 atoms, 60 k-points): 56 s (1 k-point for the optics, 22 empty bands) and 8.6 min (57 empty bands, k·p interpolation between the k-points) on 4 vCPUs (Intel Xeon).", "Together these used 47 vCPU-minutes."]}}